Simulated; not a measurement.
{"formula": "Ti4AlC2Bi", "space_group": "P-6m2", "property": "relaxed structure and formation energy", "method": {"name": "r²SCAN", "program": "dft", "known_error": "On alloys and other crystals with few anions or none in our tests, it missed measured formation enthalpies by 0.05 eV per atom and volumes by 1.5% on average. Its competing phases and elements may have used any of our builds. Put on one zero, their energies agreed within 0.13 meV per atom in nine of ten, but about one magnetic run in fifty ended in another state."}, "notes": ["A learned potential took the relaxation's first steps, and DFT finished it. No distortion of lower symmetry was looked for, except any that an order of spins or orbitals brings, so the crystal may be unstable against one.", "The values with spin–orbit coupling rest on a further run, with no atom moved. All the others leave it out.", "The hull is built from a list of measured and predicted phases of these elements, in the same method. Most of those were relaxed by a learned potential and then loosely by DFT, which in a few left the potential's cell as it was.", "In our tests the cohesive energies of 22 transition metals missed by 0.4 eV per atom on average, and a compound carries its elements' errors in proportion.", "Without spin–orbit coupling, which lowers free atoms of Tl, Pb, Bi and Po, the cohesive energy is too high.", "The states at the Fermi level are averaged over about 0.1 eV.", "A label such as Ti1 counts that element's sites, in the structure's order.", "Our list of phases has no other structure of this formula, so none was compared."], "values": {"formation_energy_eV_per_atom": -0.663, "energy_above_hull_meV_per_atom": 69, "cohesive_energy_eV_per_atom": 5.64, "band_gap_eV": 0.0, "states_at_fermi_level_per_eV_per_atom": 0.39, "unenhanced_sommerfeld_coefficient_mJ_per_K2_per_mol_of_atoms": 0.92, "density_g_per_cm3": 6.3, "volume_Å3_per_atom": 14.88, "magnetic_order": "none", "formation_energy_with_spin_orbit_eV_per_atom": -0.654, "band_gap_with_spin_orbit_eV": 0.0, "states_at_fermi_level_with_spin_orbit_per_eV_per_atom": 0.39, "dimensions_of_bonding": 3, "is_polar": false, "nearest_neighbours_Å": {"Ti–C": 2.13, "Ti–Al": 2.9, "Ti–Bi": 3.0}, "neighbours": {"Ti1": "3 C at 2.13 Å, 9 Ti (3 at 2.86 and 6 at 3.17 Å) and 3 Bi at 3.00 Å", "Ti2": "3 C at 2.15 Å, 9 Ti (3 at 2.86 and 6 at 3.17 Å) and 3 Al at 2.90 Å", "Al": "6 Ti at 2.90 Å and 6 Al at 3.17 Å [anticuboctahedron]", "C": "6 Ti (3 at 2.13 and 3 at 2.15 Å) [CTi₆ octahedron, angles 84 to 97°]", "Bi": "6 Ti at 3.00 Å and 6 Bi at 3.17 Å [anticuboctahedron]"}, "lowest_mixture_of_other_formulas": [{"formula": "Ti2AlC", "space_group": "P6_3/mmc", "share_of_atoms": 0.5, "formation_energy_eV_per_atom": -0.792, "structure_is_from": "the Materials Project"}, {"formula": "Ti2CBi", "space_group": "P2_1/m", "share_of_atoms": 0.5, "formation_energy_eV_per_atom": -0.673, "structure_is_by_analogy": true}], "energy_above_that_mixture_meV_per_atom": 69}, "structure": {"cell": {"a": 3.173, "c": 13.655}, "sites": [["Ti", "2g", 0, 0, 0.3257], ["Ti", "2h", "1/3", "2/3", 0.1644], ["Al", "1a", 0, 0, 0], ["C", "2i", "2/3", "1/3", 0.2468], ["Bi", "1d", "1/3", "2/3", 0.5]], "relaxed_in": "r²SCAN", "before_relaxation": {"source": "a calculated one from the Open Quantum Materials Database", "space_group": "P-6m2", "cell": {"a": 3.181, "c": 13.662}, "sites": [["Ti", "2g", 0, 0, 0.3255], ["Ti", "2h", "1/3", "2/3", 0.1636], ["Al", "1a", 0, 0, 0], ["C", "2i", "2/3", "1/3", 0.2458], ["Bi", "1d", "1/3", "2/3", 0.5]]}}, "notes_on_the_results": {"notes": ["Through its 3 C, each Ti shares edges with 3 Ti, and corners with 9 Ti (Ti–C–Ti 95 to 179°). That count leaves out Al and Bi.", "The formation energy is relative to ω-Ti (lower in r²SCAN than its usual form), fcc Al, graphite and rhombohedral Bi.", "No lower state came from starting with parallel spins."]}, "run_times": {"relaxation_and_ground_state": ["The learned potential PET-MAD, first guess at the structure, which DFT may not use (8 atoms): 10 s on 4 vCPUs (AMD EPYC).", "r²SCAN single point, 5 runs (8 atoms): from 10 s (363 k-points, spin-polarised, light settings) to 25 s (1,024 k-points) on 4 vCPUs, summing to 79 s.", "r²SCAN relaxation (8 atoms, 432 k-points, 4 steps): 20 s on 4 vCPUs (Intel Xeon).", "r²SCAN relaxation (8 atoms, 1,024 k-points, 5 steps): 12 s on 16 vCPUs (AMD EPYC).", "r²SCAN single point with band energies (8 atoms, 432 k-points, bands at 164 k-points): 16 s on 4 vCPUs (AMD EPYC).", "r²SCAN single point with density of states (8 atoms, 243 k-points, 1,944-point k-mesh for the density of states): 20 s on 4 vCPUs (AMD EPYC).", "r²SCAN+SOC single point with density of states (8 atoms, 243 k-points, 1,944-point k-mesh for the density of states): 13 s on 16 vCPUs (AMD EPYC).", "Together these used 16 vCPU-minutes."]}}